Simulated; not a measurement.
{"formula": "(NH4)2Mg(SO4)2·6H2O", "space_group": "P2_1/c", "property": "band gap", "method": {"name": "HSE06, without phonons or spin–orbit coupling, but for the values that name the coupling", "program": "dft", "known_error": "In our tests on crystals of molecules or rare-gas atoms, HSE06's gap was 2 to 4.6 eV narrower than our G₀W₀'s and 3.8 narrower than one measured band gap, though 0.3 above one edge of absorption."}, "notes": ["Coordinates of k are in the reciprocal axes of the conventional cell."], "values": {"band_gap_eV": 7.28, "gap_type": "indirect, but nearly direct", "valence_top_at": "zone-boundary point k = (0.5, 0, 0)", "conduction_bottom_at": "Γ", "least_direct_gap_eV": 7.29, "least_direct_gap_at": "Γ", "band_gap_with_spin_orbit_eV": 7.28}, "structure": {"cell": {"a": 5.956, "b": 12.657, "c": 9.328, "beta": 107.76}, "sites": [["N", "4e", 0.3891, 0.1382, 0.6386], ["H", "4e", 0.0304, 0.1815, 0.8618], ["H", "4e", 0.0359, 0.5971, 0.7663], ["H", "4e", 0.1055, 0.1296, 0.2444], ["H", "4e", 0.2437, 0.16, 0.5508], ["H", "4e", 0.3391, 0.0945, 0.2117], ["H", "4e", 0.3339, 0.6452, 0.538], ["H", "4e", 0.3519, 0.5629, 0.4179], ["H", "4e", 0.3545, 0.0679, 0.6838], ["H", "4e", 0.4342, 0.1955, 0.7206], ["H", "4e", 0.5295, 0.1252, 0.5982], ["Mg", "2a", 0, 0, 0], ["S", "4e", 0.2416, 0.6419, 0.0992], ["O", "4e", 0.047, 0.1066, 0.8409], ["O", "4e", 0.0138, 0.6815, 0.1134], ["O", "4e", 0.1701, 0.1067, 0.165], ["O", "4e", 0.2021, 0.5837, 0.9566], ["O", "4e", 0.3135, 0.5699, 0.5119], ["O", "4e", 0.3534, 0.5701, 0.2274], ["O", "4e", 0.4046, 0.7314, 0.1049]], "relaxed_in": "r²SCAN+rVV10", "starting_structure": "a measured one from the Crystallography Open Database"}, "ground_state": {"method": "r²SCAN+rVV10", "program": "dft", "energy_above_hull_meV_per_atom": 0, "band_gap_eV": 5.93, "magnetic_order": "none"}, "notes_on_the_results": {"notes": ["Spin–orbit coupling doesn't change the gap in r²SCAN on this structure, and so is taken not to change HSE06's.", "The remaining notes are on the crystal's structure and ground state.", "Its volume ends 5% smaller than in the measured structure from which it began. The calculation leaves out thermal and zero-point expansion."]}, "run_times": {"this_property": ["HSE06 single point with band energies (78 atoms, 12 k-points, bands at 6 k-points): 44 s on 32 vCPUs (Intel Xeon).", "r²SCAN single point, 2 runs (78 atoms): 31 s (20 k-points) and 44 s (60 k-points) on 16 vCPUs (Intel Xeon).", "r²SCAN single point with band energies, 2 runs (78 atoms, 20 k-points): 30 s (bands at 22 k-points) and 70 s (bands at 72 k-points) on 16 vCPUs (Intel Xeon).", "r²SCAN+SOC single point with band energies (78 atoms, 20 k-points, with a search for the band edges over many further k-points): 67 s on 16 vCPUs (Intel Xeon).", "Together these used 88 vCPU-minutes.", "Of these, the runs added for a study of the band edges with spin–orbit coupling (methods run: r²SCAN, r²SCAN+SOC) used 65 vCPU-minutes.", "A calculation may also rest on runs that weren't added for it."]}}